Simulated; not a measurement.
{"step": "SiCl3OC(CH3)(CHC(CH3)(O))* → acac* + SiCl3*", "abbreviations": {"acac": "acetylacetonate, C5H7O2"}, "face": "CoSi₂(110)", "about": "Part of a network of reactions for the thermal atomic layer deposition of CoSi2 on itself. The slab was cut from the crystal at rev-vdW-DF2's lattice (a = 5.349 Å), and is 7.6 Å thick, with its lowest 60% of atoms held and Co and Si outermost. In rev-vdW-DF2 its surface energy is 16% above that of the lowest face that was tried, (111), at chemical potentials midway between those of the film's equilibria with its two neighbouring solids. In rev-vdW-DF2's tests of this slab with Cl, CO and an adatom, a finer k-mesh than the energies' moved an energy of adsorption by up to 0.03 eV (1.8%), a wider cell (where the site was the same) by 0.02 eV (1.3%), and more held layers by 0.03 eV (1.8%), where the percentages are of those energies' mean size.", "method": "Plane-wave PAW DFT in our DFT code. rev-vdW-DF2 made the structures and vibrations, from starts that learned potentials proposed, and r²SCAN+rVV10, optB88-vdW and RPBE are single points on those structures. optB88-vdW is close kin to rev-vdW-DF2, so their agreement shows little, and RPBE has no dispersion, so it binds large fragments too weakly. A star marks what is adsorbed. Each fragment is alone in its cell on a clean face, where a film that grows is crowded and rough. Energies are electronic, with no zero-point energy unless they say so. The slab is Co40Si80, with its lowest 72 atoms held, in a cell of 1.62 nm² by 25 Å, with a dipole correction. Its k-mesh is 2×2 shifted for structures and 2×2 shifted for energies, which are extrapolated from a Gaussian smearing of 0.2 eV. Each energy had a search for lower electronic states. rev-vdW-DF2's also tested for a magnet, and the other methods have spin only where it found one. Wavenumbers are with the slab held still, so by the reduced mass the stretch of a bond to one of its atoms is too low, by up to about half where that atom is much the lighter. Reactants and products are each at their lowest found, and apart, from runs that aren't among those timed here. For a metal complex that any cycle doses, a whole silane, H2, O2, O3 and N2O, that is only among the forms in which it lands from the gas. Free molecules and solids were relaxed in rev-vdW-DF2 too, in cells and meshes of their own, and each method has one cutoff for them and the slab. Atoms count as bonded within 1.22 times the sum of their covalent radii plus 0.1 Å, and hollows of different stacking aren't told apart.", "search": "The learned potential PET-MAD began 36 scans and 80 guesses with the bonds half made, and refined the lowest, which it also tried at 24 other places. Another learned potential climbed from 32 copies of the lowest tops. DFT tried 3 of the lowest paths, and a lower one may exist. Moves between sites and conformers are taken to be faster than the step. One calculator jumped between all these structures, which is the likely cause of any warning on its trajectory's energy.", "known_errors": ["Against 15 barriers of small molecules on Ru, Rh, Ir and NiAl, derived from measurements (three are those of functionals that match molecular beams, one of them RPBE), the mean absolute error was 0.41 eV (46% of the mean size) in rev-vdW-DF2, 0.50 (55%) in r²SCAN+rVV10, 0.35 (39%) in optB88-vdW and 0.16 (18%) in RPBE. On average rev-vdW-DF2 put the 7 from the gas 0.56 eV (77%) too low, the 5 splittings on the surface 0.29 eV (31%) too low and the 3 recombinations 0.28 eV (22%) too high. In rev-vdW-DF2, 29 differences between them of over 0.2 eV (0.87 on average) were 58% off, and 86% had the right sign. So rev-vdW-DF2 missed our pass mark (0.2 eV and 25%, with differences under 50% off and 85% right in sign). RPBE met it. Trends between faces are barely tested. No measured case had a halogen, a precursor or a large ligand, or was on Mo or a silicide.", "A random 162 steps were searched again on PET-MAD alone, about three times as hard and from another seed. In rev-vdW-DF2 its top was over 0.1 eV lower (about 14% of a typical barrier) in 24, and that much higher in 11. Only 10 of the lower ones were converged saddles that lead to the products, and those were at most 0.5 eV lower.", "As a test of the program alone, VASP made r²SCAN+rVV10 single points on the same structures for 1099 steps of smaller fragments without spin. Its barriers differed from our DFT code's by a mean 0.004 eV (0.6% of their mean size), and by at most 0.03."], "outcome": "On the lowest proposed path DFT couldn't converge this step's saddle, so the barrier is only an estimate, which may be too high or too low. The top is no stationary point: DFT relaxed it with its reacting coordinates held where PET-MAD's path was highest, and with springs on any other bond within the adsorbate that was about to part. ", "reaction_energy_eV": {"rev-vdW-DF2": -0.58, "r²SCAN+rVV10": -0.52, "optB88-vdW": -0.53, "RPBE": -0.63, "range": "0.11 eV, 19% of their mean size (0.06 eV without RPBE)", "signs": "agree"}, "in_rev-vdW-DF2": {"apart": {"SiCl3OC(CH3)(CHC(CH3)(O))*": "C to 1 Co (×2); O to 1 Si; C to 1 Si; Cl to 1 Co", "acac*": "C to 1 Si; O to 1 Si (×2); C to 1 Co (×2)", "SiCl3*": "Si to 1 Co"}, "at_the_top": {"bonds_to_the_slab_Å": {"C5–Co(s)": [2.21], "C5–Si(s)": [2.43], "O6–Si(s)": [1.73], "C7–Co(s)": [2.21], "C9–Si(s)": [1.94], "O14–Si(s)": [2.02], "Cl18–Co(s)": [2.65]}, "own_bonds_Å": {"C1–C5": 1.51, "C5–O6": 1.4, "C5–C7": 1.4, "C7–C9": 1.51, "C9–C10": 1.52, "C9–O14": 1.5, "O14–Si15": 1.84, "Si15–Cl16": 2.02, "Si15–Cl17": 2.02, "Si15–Cl18": 2.04}, "bader_charge_e": -1.63, "bader_charges_e": {"C1": 0.04, "C5": 0.41, "O6": -1.31, "C7": -0.13, "C9": -0.18, "C10": 0.01, "O14": -1.34, "Si15": 2.88, "Cl16": -0.72, "Cl17": -0.71, "Cl18": -0.72}, "work_function_eV": {"clean": 5.1, "with_it": 4.24}, "d_band_centre_of_the_bonded_atoms_when_clean_eV": -1.16, "largest_move_of_a_slab_atom_Å": 0.24, "structure_Å": "C1 0.00 0.00 3.01; H2 1.06 -0.06 3.29; H3 -0.33 -0.97 2.62; H4 -0.59 0.22 3.91; C5 -0.25 1.10 2.02; O6 -1.56 1.11 1.52; C7 0.55 2.25 2.04; H8 1.45 2.12 2.65; C9 0.32 3.70 1.71; C10 1.06 4.64 2.63; H11 2.14 4.42 2.61; H12 0.93 5.68 2.30; H13 0.72 4.55 3.67; O14 -1.11 4.11 1.61; Si15 -2.15 4.46 3.08; Cl16 -1.75 6.34 3.72; Cl17 -1.75 3.04 4.46; Cl18 -4.13 4.36 2.59; Co(s) 0.92 1.18 0.14; Si(s) -1.33 0.38 -0.03; Si(s) 1.00 3.56 -0.11; Si(s) -1.52 5.12 -0.09; Co(s) -3.72 4.36 -0.03"}}, "notes": ["SiCl3OC(CH3)(CHC(CH3)(O))* is taken as it lands from the gas, with no full bond from its Si to the slab. A form with one may be much lower, and may be the one in which it lands on another face.", "Whatever has over nine atoms other than H is in a wider cell than the rest. Each energy is taken against its own cell's clean slab.", "In RPBE the reactant lies above the free molecule at this structure, so that method's rates here mean little."], "run_times": ["a search for a fragment's poses with the learned potential PET-MAD (138 atoms): 2,758 s on 16 vCPUs (Intel Xeon).", "a search for a step's saddles with the learned potential PET-MAD (138 atoms): 9,781 s on 16 vCPUs (AMD EPYC).", "rev-vdW-DF2 search for a saddle and its ends in our DFT code, with the learned potential PET-MAD choosing the steps, 2 runs (138 atoms): 4,696 to 32,069 s each on 16 vCPUs (Intel Xeon).", "rev-vdW-DF2 relaxation of a slab in our DFT code (120 atoms): 55 s on 16 vCPUs (AMD EPYC).", "rev-vdW-DF2 single point on a slab in our DFT code, with a search for lower electronic states, 3 runs (120 to 138 atoms): 35 to 497 s each on 16 vCPUs (AMD EPYC).", "r²SCAN+rVV10 single point on a slab in our DFT code, with a search for lower electronic states, 2 runs (120 to 138 atoms): 264 to 339 s each on 16 vCPUs (Intel Xeon).", "optB88-vdW single point on a slab in our DFT code, with a search for lower electronic states, 2 runs (120 to 138 atoms): 44 to 70 s each on 16 vCPUs (AMD EPYC, Intel Xeon).", "RPBE single point on a slab in our DFT code, with a search for lower electronic states, 2 runs (120 to 138 atoms): 36 to 92 s each on 16 vCPUs (AMD EPYC, Intel Xeon).", "searches for saddles and their ends with a learned potential, and not DFT (138 atoms): 30 s on one shared H100.", "rev-vdW-DF2 force constants of an adsorbate by finite differences in our DFT code, 3 runs (138 atoms): 934 to 1,935 s each on 16 vCPUs (AMD EPYC, Intel Xeon)."]}